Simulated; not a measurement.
{"formula": "K2LaPrS4", "space_group": "P2/m", "property": "band gap", "method": {"name": "HSE06, without phonons or spin–orbit coupling", "program": "our DFT code", "known_error": "In our tests on six semiconductors with 4f electrons in the core, HSE06's gap was narrower than the measured one, mostly an edge of absorption, by 0.35 eV on average and by up to 0.6."}, "notes": ["Real 4f levels can lie within the gap, and absorb light below it.", "Coordinates of k are in the reciprocal axes of the conventional cell.", "The remaining notes are on the crystal's structure and ground state.", "Pr is calculated as trivalent, with its 4f electrons held in the core, so their moment and levels are left out. Its PAW file is pslibrary's, regenerated with an added f projector that was set by agreement with VASP."], "values": {"band_gap_eV": 3.29, "gap_type": "indirect, but nearly direct", "valence_top_at": "Γ", "conduction_bottom_at": "zone-boundary point k = (0.5, 0.5, −0.5)", "least_direct_gap_eV": 3.3, "least_direct_gap_at": "Γ"}, "structure": {"cell": {"a": 7.342, "b": 4.239, "c": 7.675, "beta": 108.59}, "sites": [["K", "1a", 0, 0, 0], ["K", "1e", 0.5, 0.5, 0], ["La", "1f", 0, 0.5, 0.5], ["Pr", "1g", 0.5, 0, 0.5], ["S", "2m", 0.2394, 0, 0.7124], ["S", "2n", 0.2644, 0.5, 0.2877]], "relaxed_in": "r²SCAN+rVV10", "starting_structure": "a calculated one from the Alexandria database"}, "ground_state": {"method": "r²SCAN+rVV10", "program": "our DFT code", "energy_above_hull_meV_per_atom": 0, "band_gap_eV": 2.72, "magnetic_order_without_4f_moments": "none"}, "run_times": {"this_property": ["Our DFT code, HSE06 single point with band energies (8 atoms, 48 k-points, bands at 6 k-points): 2.9 min on 16 vCPUs (Intel Xeon)."]}}